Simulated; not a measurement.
{"formula": "Sr6Co3FeO12", "space_group": "C2", "property": "piezoelectric response", "method": {"name": "r²SCAN+U (U = 2.3 eV on Co and 2.5 eV on Fe), from the Berry phases and stresses of strained cells, the Born charges and the vibrations at Γ, at 0 K", "program": "dft", "known_error": "In our tests of r²SCAN on three crystals like wurtzite, d₃₃ was 2 to 20% from the measured one, and a soft crystal's coefficients, or those whose electrons' and atoms' parts largely cancel, can be much further off; none of those tests was on a magnet."}, "notes": ["The coefficients are the independent ones of one domain, in Voigt's notation, with x along a and y in the plane of a and b. e is for a held strain, and d for a free crystal. Both change sign in the inverted crystal.", "The remaining notes are on the crystal's structure and ground state.", "In our tests on oxides, the gap in r²SCAN with a U missed measured ones by 0.5 eV on average, and was about as often too wide as too narrow.", "r²SCAN+U can choose the wrong magnetic order, or give one to a crystal that really has none.", "With a U, an order of the d orbitals can distort a crystal far more than it really does."], "caution": "The crystal's structure or ground state is in some doubt; see the notes after the results.", "structure": {"cell": {"a": 9.361, "b": 9.589, "c": 6.425, "beta": 95.77}, "sites": [["Sr", "2a", 0, 0, 0], ["Sr", "2b", 0, 0.2367, 0.5], ["Sr", "4c", 0.1841, 0.5537, 0.6312], ["Sr", "4c", 0.1844, 0.682, 0.1302], ["Co", "2a", 0, 0.3767, 0], ["Co", "4c", 0.2494, 0.866, 0.7507], ["Fe", "2b", 0, 0.8656, 0.5], ["O", "4c", 0.0442, 0.7689, 0.7689], ["O", "4c", 0.0447, 0.4646, 0.2655], ["O", "4c", 0.127, 0.0235, 0.649], ["O", "4c", 0.1271, 0.2104, 0.1557], ["O", "4c", 0.2279, 0.8056, 0.4712], ["O", "4c", 0.2303, 0.4284, 0.9722]], "relaxed_in": "r²SCAN+U (U = 2.3 eV on Co and 2.5 eV on Fe)", "starting_structure": "a guess, made by putting other elements into another crystal's structure, and relaxing or resizing it with learned potentials"}, "values": {"largest_longitudinal_e_C_per_m2": null, "largest_longitudinal_d_pC_per_N": null, "largest_shear_d_pC_per_N": null, "size_of_hydrostatic_d_pC_per_N": null, "largest_longitudinal_g_mV_m_per_N": null, "largest_thickness_coupling_k2_percent": null, "largest_shear_thickness_coupling_k2_percent": null, "largest_clamped_film_e31f_C_per_m2": null, "largest_harvesting_figure_GPa": null, "e_C_per_m2": null, "d_pC_per_N": null}, "ground_state": {"method": "r²SCAN+U", "program": "dft", "energy_above_hull_meV_per_atom": 52, "magnetic_order": "ferromagnetic", "kind_of_order_is_decided_in_this_method": false}, "notes_on_the_results": {"notes": ["No reliable coefficients were found. With the atoms free, the lowest eigenvalue of the elastic constants, which counts a shear's constant twice, is −5.6 GPa. That rests on soft vibrations, a small error in which would change it greatly, so the calculation can't tell whether the crystal is mechanically stable. The lowest eigenvalue belongs to a strain in the proportions ε₄ = 0.6, ε₆ = 1, with x along a and y in the plane of a and b. What the strained cells gave in r²SCAN+U follows. Those numbers are for a cell that is held in this shape, and don't count as results. Elastic constants, with the atoms free and no field: C₁₁ = 190, C₁₂ = 64.9, C₁₃ = 88.3, C₂₂ = 220, C₂₃ = 67.2, C₃₃ = 207, C₄₄ = 46.5, C₅₅ = 84.4, C₆₆ = 16.9, C₁₅ = 16.1, C₂₅ = −16.9, C₃₅ = −2.5 and C₄₆ = −31.2 GPa. Piezoelectric stress coefficients, with x along a and y in the plane of a and b: e₁₄ = 0.00, e₁₆ = 0.00, e₂₁ = 0.08, e₂₂ = 0.13, e₂₃ = 0.06, e₂₅ = 0.02, e₃₄ = 0.02 and e₃₆ = −0.05 C/m².", "The remaining notes are on the crystal's structure and ground state.", "The crystal's relaxation began in space group R32 with 22 atoms in the primitive cell, and didn't keep that symmetry.", "The crystal lies 52 meV per atom above another structure of this formula, one built by analogy with a form of Ca₆Co₃FeO₁₂, in space group R32.", "The magnetic order is undecided, since the lowest states are too close to rank with confidence.", "The gap depends on the order: in r²SCAN+U and on the same k-points, another state, with opposed spins and no net moment, has a gap that is 0.10 eV wider."]}, "run_times": {"this_property": ["r²SCAN+U finite-difference Γ-point phonons with their ground state (22 atoms, 80 k-points, spin-polarised): 23 min on 16 vCPUs (AMD EPYC).", "r²SCAN+U single point with Berry-phase polarisation, 76 runs (22 atoms, spin-polarised): from 23 s (5×5×5 k-mesh) to 4.7 min (6×6×6 k-mesh) on 16 vCPUs, summing to 2.6 h.", "HSE06 single point (22 atoms, 30 k-points, spin-polarised): 37 min on 16 vCPUs (Intel Xeon).", "PBEsol+U single point, 4 runs (22 atoms, spin-polarised): from 20 s (24 k-points, light settings) to 85 s (36 k-points) on 4 vCPUs (Intel Xeon), summing to 3.5 min.", "PBEsol+U single point (22 atoms, 144 k-points, spin-polarised): 55 s on 16 vCPUs (Intel Xeon).", "PBEsol+U search for the lowest filling of the orbitals, 2 runs (22 atoms, 12 k-points, spin-polarised, light settings): 30 s to 6.0 min each on 4 vCPUs (Intel Xeon).", "PBEsol+U single point with band energies, 2 runs (22 atoms, 144 k-points, spin-polarised): 24 s (bands at 10 k-points) and 44 s (bands at 149 k-points) on 16 vCPUs (AMD EPYC).", "PBEsol+U DFPT permittivity and Born charges with their ground state (22 atoms, 80 k-points, further k-points of its own for the field's response, spin-polarised): 3.0 min on 16 vCPUs (AMD EPYC).", "Together these used 59 vCPU-hours."]}}